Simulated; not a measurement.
{"formula": "Cu2SbF8", "space_group": "C2/m", "property": "orbital make-up of the electronic states", "method": {"name": "r²SCAN+U (U = 3 eV on Cu), with Löwdin's projections of the states", "program": "our DFT code", "known_error": "In our tests on eleven compounds of Cr to Ni, VASP's U, which acts on other orbitals than our DFT code's, gave the d states 1 to 9 points more of the valence edge, in one made the lowest empty state another band's, and moved the d states' centre up by up to 0.4 eV and the anion's p down by up to 0.6 in the five where those were compared, while another choice of orbitals often changes a share by 10 to 60% of itself."}, "notes": ["Our DFT code projects the states on free atoms' orbitals, made orthogonal by Löwdin's method, and our own script averages over energy, so counts and shares are approximate.", "A shell's centre is the mean energy of the middle 80% of its filled states, over all its element's atoms, and its marks are the means around their 10% and 90% points. Its count includes its share of the bonds, so a formally empty shell has one too.", "What a shell has below the lowest energy that is counted, as in the 2s bands of N, O and F, is left out, so its count can be short.", "Energies are from the Fermi level, and states are counted down to −12 eV, or −17 for Sb 5s. A shell may have gaps between its marks, so its centre is a mean and needn't be a level. Weight in a distant band can pull a mark far out, and the centre too.", "The U lowers the filled states of the shell that it acts on and raises the empty ones, so these figures depend on its size.", "Densities of states are of both spins, and are converged to about 5%, except beside narrow peaks and in dips. Those at the Fermi level are averaged over about 0.1 eV, so beside a steep edge they take in its tail.", "The rest of the states lies in shells that aren't named, such as most elements' outer s, or in no orbital, as between the atoms. Most metals' empty p shells aren't projected on, so their neighbours' counts and shares take in part of that weight.", "These states are calculated without spin–orbit coupling, which would split Sb 5p.", "The remaining notes are on the crystal's structure and ground state.", "r²SCAN+U can choose the wrong magnetic order, or give one to a crystal that really has none."], "caution": "The crystal's structure or ground state is in some doubt; see the notes after the results.", "structure": {"cell": {"a": 9.246, "b": 7.424, "c": 4.219, "beta": 90.34}, "sites": [["Cu", "4i", 0.3874, 0, 0.7466], ["Sb", "2a", 0, 0, 0], ["F", "4i", 0.1704, 0, 0.7426], ["F", "4i", 0.3998, 0, 0.2491], ["F", "8j", 0.089, 0.1833, 0.2428]], "relaxed_in": "r²SCAN+U (U = 3 eV on Cu)", "starting_structure": "a calculated one from the Alexandria database"}, "values": {"filled_shells": {"Cu 3d": {"electrons_per_atom": 9.5, "centre_eV": -2.92, "lower_mark_eV": -5.3, "upper_mark_eV": -1.9}, "Sb 5s": {"electrons_per_atom": 0.6, "centre_eV": -11.74, "lower_mark_eV": -11.8, "upper_mark_eV": -9.9}, "Sb 5p": {"electrons_per_atom": 0.8, "centre_eV": -8.52, "lower_mark_eV": -9.2, "upper_mark_eV": -6.5}, "F 2p": {"electrons_per_atom": 5.6, "centre_eV": -6.15, "lower_mark_eV": -8.4, "upper_mark_eV": -4.4}}, "states_at_the_fermi_level_per_eV_per_atom": 0.16, "mean_states_per_eV_per_atom_in_ranges_from_the_fermi_level": {"−1.5 to 0 eV": 0.061, "−0.3 to 0 eV": 0.17, "0 to 0.3 eV": 0.21, "0 to 1.5 eV": 0.091}, "shares_at_the_fermi_level_percent": {"Cu 3d": 83, "F 2p": 14, "Sb 5s": 1, "the rest": 2}, "states_at_the_fermi_level_per_eV_per_atom_of_its_element": {"Cu 3d": 0.71, "Sb 5s": 0.015, "Sb 5p": 0.003, "F 2p": 0.03}}, "ground_state": {"method": "r²SCAN+U", "program": "our DFT code", "energy_above_hull_meV_per_atom": 97, "magnetic_order": "ferromagnetic", "kind_of_order_is_decided_in_this_method": false}, "notes_on_the_results": {"notes": ["Within 1.5 eV of the Fermi level the density of states, per eV and atom and averaged over about 0.1 eV, is highest (0.28) at +0.30 eV. It stays above half of that from −0.42 to +0.38 eV. Unaveraged, it is under 0.002, as in a gap or a very light band, from about −1.82 to −0.52 eV.", "The remaining notes are on the crystal's structure and ground state.", "The magnetic order is undecided, since the lowest states are too close to rank with confidence.", "The electrons with a U may settle in several states, and this is the lowest that a search found in this cell.", "The ground state's Fermi level lies about 0.5 eV above a gap of about 1.3 eV, with 1 electron between them for every 11 atoms.", "The crystal comes out as a metal with its U, which suits insulators: a U favours moments, and an order of charges or orbitals that would open a gap can be missed."]}, "run_times": {"this_property": ["Our DFT code, r²SCAN+U single point with density of states (11 atoms, 324 k-points, 2,304-point k-mesh for the density of states, spin-polarised): 77 s on 16 vCPUs (AMD EPYC)."]}}